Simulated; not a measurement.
{"conductor": "TiC (rock salt)", "boundary": "Σ11 (332)[1-10] symmetric tilt boundary", "disorientation_deg": 50.5, "series": ["The resistance of grain boundaries in TiC (rock salt): symmetric tilt about [1-10]", "The resistance of grain boundaries in TiC (rock salt): the misorientation of the (113) twin, on other planes through [1-10]", "The resistance of the Σ11 (332)[1-10] symmetric tilt boundary in cubic conductors"], "method": "Landauer transmission at zero bias between two semi-infinite perfect crystals, from plane-wave PAW DFT in our DFT code, in r²SCAN, PBEsol and LAK (the meta-GGA of Lebeda, Aschebrock and Kümmel), all on one structure. The junction's potential comes from a slab of 320 atoms, with about 25 Å or more of each crystal, k-points that span 57 Å or more, Fermi–Dirac occupations at 300 K and no search for lower electronic states. Each crystal's potential comes from a bulk run of its own. The plane waves fade out smoothly around 390 eV in r²SCAN, 390 eV in PBEsol and 570 eV in LAK. The conductance per area, G, is averaged over the electrons' energies at 300 K, with the atoms at rest, and is summed over 1,118 inequivalent k-points in r²SCAN, which the program refined. With G₁ and G₂ the perfect crystals' ballistic conductances, the specific resistance is 1/G − (1/G₁ + 1/G₂)/2, a formula that takes the arriving electrons' directions to be randomised. 1 fΩ m² is 10⁻¹⁵ Ω m². In r²SCAN, PBEsol and LAK we left out the program's second self-consistent run, at 300 K and on refined k-points.", "structure_found_by": "The clean boundary is flat, ordered and at 0 K. 2,229 trials on interatomic potentials, ranked by the learned potential PET-MAD, proposed its forms, at the crystal's own composition. r²SCAN relaxed the best in a periodic bicrystal, whose boundaries are about 12 Å apart, and this is the lowest that ended soundly, or the simplest that ties with it. It was then set between two perfect crystals at r²SCAN's lattice, which were held at the offset of that bicrystal's grains, and r²SCAN relaxed the 24 Å between them again, in a slab with about 7 Å or more of each.", "tests": "On 15 ordered grain boundaries in 11 conductors, 25 Å of each crystal in the slab changed the resistance by at most 0.5%. Relaxing a region about 10 Å thicker around each of those boundaries changed its resistance by at most 2%. As a second code, SIESTA with TBtrans repeated 200 of our smaller ordered boundaries in PBEsol, on the same structures and by the same formula. Of those, 95 had a guest, and 183 were drawn at random. It gave no result on 2 more. Our DFT code's whole resistance differed from SIESTA's by a median 1.3%, and by at most 20%.", "lab_check": "We found no usable measurement of the resistance of a boundary or fault in such a compound. On elemental metals' clean boundaries this method missed its lab check, as in earlier studies, since real polycrystals resisted up to several times as much.", "doubts": ["Some of these results are doubtful; see the notes after them."], "results": {"r²SCAN": {"specific_resistance_fOhm_m2": 11.9, "conductance_per_fOhm_m2": 0.06711, "perfect_crystal's_ballistic_conductance_per_fOhm_m2": 0.332, "percent_of_channels_reflected": 79.8, "program's_estimate_of_the_k_sum's_error_in_the_conductance_percent": 0.9}, "PBEsol": {"specific_resistance_fOhm_m2": 13.1, "conductance_per_fOhm_m2": 0.06174, "perfect_crystal's_ballistic_conductance_per_fOhm_m2": 0.328, "percent_of_channels_reflected": 81.2, "program's_estimate_of_the_k_sum's_error_in_the_conductance_percent": 0.8}, "LAK": {"specific_resistance_fOhm_m2": 10.9, "conductance_per_fOhm_m2": 0.07213, "perfect_crystal's_ballistic_conductance_per_fOhm_m2": 0.335, "percent_of_channels_reflected": 78.5, "program's_estimate_of_the_k_sum's_error_in_the_conductance_percent": 0.8}}, "range_across_methods_as_percent_of_their_mean": 18.9, "resistivity_that_one_such_boundary_across_a_line_every_10_nm_would_add_uOhm_cm": {"r²SCAN": 119, "PBEsol": 131, "LAK": 109}, "copper_calculated_likewise": {"boundary": "Σ5 (210)[001] symmetric tilt boundary", "specific_resistance_fOhm_m2": {"r²SCAN": 0.142, "PBEsol": 0.14, "LAK": 0.146}, "this_boundary's_over_that": {"r²SCAN": 84, "PBEsol": 94, "LAK": 75}}, "the_boundary": {"about": "In r²SCAN, for the clean boundary in the periodic bicrystal. A bond joins unlike atoms within 2.7 Å. An atom is disturbed if its neighbours lie, as a root mean square, over a tenth of the shortest bond from their places in either grain.", "lattice_constants_A": [4.328, 4.328, 4.328], "energy_J_m2": 2.428, "excess_volume_A3_per_A2": 0.24, "repeat's_area_A2": 43.9, "the_boundary's_plane_is": "a glide plane", "disturbed_atoms_per_nm2": 63.8, "net_bonds_missing_per_nm2": 9.1, "shortest_distances_A": {"bicrystal": {"C–C": 1.34, "C–Ti": 2.0, "Ti–Ti": 2.86}, "bulk": {"C–C": 3.06, "C–Ti": 2.16, "Ti–Ti": 3.06}}}, "its_electrons": {"method": "r²SCAN", "percent_reflected_at_0.15_eV_below_the_Fermi_level_at_it_and_0.15_eV_above": [83, 80, 74], "least_and_most_Bader_charge_e": {"between_the_crystals": {"C": [-1.89, -1.08], "Ti": [1.57, 1.79]}, "in_the_lower_crystal": {"C": -1.79, "Ti": 1.79}}}, "structure": {"repeat_in_the_plane_A": [[3.0601, 0.0, 0.0], [0.0, 14.3529, 0.0]], "lower_crystal": {"fills_the_heights_below_A": 0.118, "vectors_A": [[-3.0601, 0.0, 0.0], [0.0, -14.3529, 0.0], [1.53, 2.6096, 0.4613]], "atoms_A": [["Ti", 2.295, 9.46, 5.885], ["C", 2.295, 8.807, 9.575]]}, "atoms_between_A": [["C", 2.295, 14.029, 0.344], ["Ti", 2.295, 6.849, 0.353], ["C", 0.765, 2.287, 0.807], ["Ti", 0.765, 9.459, 0.816], ["C", 2.295, 4.896, 1.274], ["Ti", 2.295, 12.068, 1.265], ["C", 0.765, 7.499, 1.735], ["Ti", 0.765, 0.33, 1.72], ["C", 2.295, 10.104, 2.186], ["Ti", 2.295, 2.942, 2.189], ["C", 0.765, 12.721, 2.641], ["Ti", 0.765, 5.547, 2.659], ["C", 2.295, 0.989, 3.109], ["Ti", 2.295, 8.151, 3.122], ["C", 0.765, 3.596, 3.581], ["Ti", 0.765, 10.755, 3.571], ["C", 2.295, 6.198, 4.057], ["Ti", 2.295, 13.369, 4.002], ["C", 0.765, 8.799, 4.505], ["Ti", 0.765, 1.643, 4.474], ["C", 2.295, 11.403, 4.937], ["Ti", 2.295, 4.252, 4.964], ["C", 0.765, 14.03, 5.389], ["Ti", 0.765, 6.854, 5.432], ["C", 2.295, 2.309, 5.896], ["Ti", 2.295, 9.451, 5.886], ["Ti", 0.765, 12.051, 6.298], ["C", 0.765, 4.891, 6.383], ["Ti", 2.295, 0.306, 6.71], ["C", 2.295, 7.505, 6.841], ["Ti", 0.765, 2.964, 7.244], ["C", 0.765, 10.107, 7.276], ["C", 2.295, 12.697, 7.661], ["Ti", 2.295, 5.556, 7.75], ["C", 0.765, 0.997, 8.137], ["Ti", 0.765, 8.176, 8.19], ["Ti", 2.295, 10.791, 8.627], ["C", 2.295, 3.601, 8.837], ["Ti", 0.765, 13.328, 8.997], ["C", 0.765, 6.189, 9.127], ["Ti", 2.295, 1.542, 9.375], ["C", 2.295, 8.839, 9.674], ["C", 0.765, 11.463, 10.052], ["Ti", 0.765, 4.289, 10.156], ["C", 2.295, 13.999, 10.306], ["Ti", 2.295, 6.877, 10.425], ["Ti", 0.765, 9.661, 10.932], ["Ti", 2.295, 12.205, 11.492], ["Ti", 0.765, 0.334, 11.507], ["C", 0.765, 5.95, 11.706], ["C", 2.295, 1.908, 11.774], ["C", 2.295, 3.237, 11.938], ["C", 2.295, 10.413, 12.523], ["C", 2.295, 9.084, 12.687], ["C", 0.765, 13.127, 12.755], ["Ti", 0.765, 7.51, 12.954], ["Ti", 2.295, 5.028, 12.969], ["Ti", 0.765, 2.485, 13.529], ["Ti", 2.295, 14.053, 14.037], ["C", 2.295, 6.823, 14.155], ["Ti", 0.765, 11.466, 14.305], ["C", 0.765, 4.286, 14.409], ["C", 2.295, 1.662, 14.788], ["Ti", 2.295, 8.719, 15.087], ["C", 0.765, 13.365, 15.334], ["Ti", 0.765, 6.152, 15.464], ["C", 2.295, 10.778, 15.624], ["Ti", 2.295, 3.614, 15.835], ["Ti", 0.765, 1.0, 16.271], ["C", 0.765, 8.174, 16.325], ["Ti", 2.295, 12.732, 16.711], ["C", 2.295, 5.521, 16.8], ["C", 0.765, 2.931, 17.186], ["Ti", 0.765, 10.14, 17.217], ["C", 2.295, 0.329, 17.62], ["Ti", 2.295, 7.482, 17.751], ["C", 0.765, 12.067, 18.078], ["Ti", 0.765, 4.874, 18.163], ["C", 2.295, 9.485, 18.566], ["Ti", 2.295, 2.275, 18.575], ["C", 0.765, 6.853, 19.072], ["Ti", 0.765, 14.031, 19.03], ["C", 2.295, 4.226, 19.525], ["Ti", 2.295, 11.429, 19.497], ["C", 0.765, 1.622, 19.956], ["Ti", 0.765, 8.819, 19.987], ["C", 2.295, 13.375, 20.405], ["Ti", 2.295, 6.192, 20.459], ["C", 0.765, 10.773, 20.88], ["Ti", 0.765, 3.579, 20.89], ["C", 2.295, 8.165, 21.353], ["Ti", 2.295, 0.975, 21.339], ["C", 0.765, 5.544, 21.82], ["Ti", 0.765, 12.723, 21.803], ["C", 2.295, 2.928, 22.275], ["Ti", 2.295, 10.118, 22.272], ["C", 0.765, 0.323, 22.726], ["Ti", 0.765, 7.507, 22.742], ["C", 2.295, 12.073, 23.188], ["Ti", 2.295, 4.891, 23.196], ["C", 0.765, 9.463, 23.654], ["Ti", 0.765, 2.282, 23.645], ["C", 2.295, 6.853, 24.117], ["Ti", 2.295, 14.025, 24.108]], "upper_crystal": {"fills_the_heights_above_A": 24.343, "vectors_A": [[3.0601, 0.0, 0.0], [0.0, 14.3529, 0.0], [-1.53, -2.6096, 0.4613]], "atoms_A": [["Ti", 0.765, 4.893, 18.115], ["C", 0.765, 5.545, 21.806]]}}, "notes_on_the_results": {"doubts": ["In the transmission's longer slab r²SCAN leaves a force of 0.13 eV/Å on a relaxed atom."]}, "run_times": ["r²SCAN relaxation between two leads, in our DFT code (164 atoms): 288 s on 32 vCPUs (Intel Xeon).", "r²SCAN transmission in our DFT code (320 atoms): 6,219 s on 32 vCPUs (AMD EPYC).", "PBEsol transmission in our DFT code (320 atoms): 9,732 s on 32 vCPUs (Intel Xeon).", "LAK transmission in our DFT code, in which at least one calculation stopped for want of memory: 356 s on 32 vCPUs (AMD EPYC).", "LAK transmission in our DFT code (320 atoms): 423 s on one H100."]}